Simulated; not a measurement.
{"formula": "PtSn3S8", "space_group": "R-3m", "property": "band gap", "method": {"name": "HSE06, without phonons or spin–orbit coupling, but for the values that name the coupling", "program": "dft", "known_error": "In our tests on nine compounds of Pd, Pt or Ir without moments, none an oxide, fluoride or chloride, HSE06 missed the measured gap by 0.3 eV on average, either way."}, "notes": ["The change that spin–orbit coupling makes to the gap is from HSE06 made self-consistent with it.", "Coordinates of k are in the reciprocal axes of the conventional cell."], "values": {"band_gap_eV": 1.86, "gap_type": "indirect", "valence_top_at": "Γ", "conduction_bottom_at": "zone-boundary point k = (0, 0.5, 1)", "least_direct_gap_eV": 2.0, "least_direct_gap_at": "Γ", "band_gap_with_spin_orbit_eV": 1.91, "least_direct_gap_with_spin_orbit_eV": 1.96}, "structure": {"cell": {"a": 7.252, "c": 17.768}, "sites": [["Pt", "3a", 0, 0, 0], ["Sn", "9e", 0.5, 0, 0], ["S", "6c", 0, 0, 0.2502], ["S", "18h", 0.1565, 0.8435, 0.0778]], "relaxed_in": "r²SCAN+rVV10", "starting_structure": "a calculated one from the Alexandria database"}, "ground_state": {"method": "r²SCAN+rVV10", "program": "dft", "energy_above_hull_meV_per_atom": 15, "band_gap_eV": 1.14, "band_gap_with_spin_orbit_eV": 1.18, "magnetic_order": "none"}, "run_times": {"this_property": ["HSE06 single point, 2 runs (12 atoms): 14 s (16 k-points) and 18 s (4×4×4 k-mesh) on 16 vCPUs (AMD EPYC).", "HSE06+SOC single point (12 atoms, 16 k-points): 38 s on 16 vCPUs (AMD EPYC).", "Together these used 19 vCPU-minutes."]}}